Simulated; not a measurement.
{"formula": "SrY2S4", "space_group": "Pnma", "property": "point defect", "of": {"defect": "Cl on S's site", "site": ["S", "4c", 0.4763, 0.25, 0.2842]}, "method": {"name": "r²SCAN supercell at one k-point, searched from several starting structures in PBEsol, corrected for its size, and set against HSE06's band edges", "program": "VASP 6.6.1, with our DFT code for the band edges and the permittivity, and pydefect 0.10.1 for the correction", "known_error": "Twenty donors' levels were 0.15 eV from measured ones on average, but the seven deeper than 0.1 eV were 0.4 off and the worst 1.4; formation energies were 0.5 eV off for Schottky and Frenkel pairs, nearly all in halides, and a like calculation of neutral oxygen vacancies was 0.8 eV off."}, "notes": ["The remaining notes are on the crystal's structure and ground state.", "The gap in r²SCAN is typically 20 to 30% too narrow, by our tests."], "caution": "Some of these results are doubtful; see the notes after them.", "structure": {"cell": {"a": 12.039, "b": 3.992, "c": 14.347}, "sites": [["Sr", "4c", 0.2419, 0.25, 0.162], ["Y", "4c", 0.0666, 0.25, 0.3894], ["Y", "4c", 0.0817, 0.25, 0.8994], ["S", "4c", 0.0866, 0.25, 0.578], ["S", "4c", 0.2933, 0.25, 0.8257], ["S", "4c", 0.3707, 0.25, 0.5275], ["S", "4c", 0.4763, 0.25, 0.2842]], "relaxed_in": "r²SCAN", "starting_structure": "a calculated one from the Materials Project"}, "values": {"host_band_gap_eV": 2.76, "stable_charges": [1, 0], "transition_levels": [{"charges": "+1/0", "above_valence_band_eV": 2.73, "below_conduction_band_eV": 0.03, "kind": "shallow donor"}], "formation_energy_with_fermi_level_at_valence_band_top_eV": {"+1": -2.18, "0": 0.55}, "formation_energy_with_fermi_level_in_mid_gap_eV": -0.8, "growth_for_these_energies": {"favours_the_defect": "most", "chemical_potentials_from_elements_at_0_K_eV": {"Cl": -3.38, "S": -3.14}, "in_equilibrium_with": ["solid SrS from the Materials Project", "solid SrCl₂ from the Materials Project", "solid Y₅S₆ from Alexandria"]}}, "ground_state": {"method": "r²SCAN", "program": "our DFT code", "energy_above_hull_meV_per_atom": 0, "magnetic_order": "none"}, "notes_on_the_results": {"notes": ["Charges from +1 to −1 were calculated, in a supercell of 84 atoms whose images lie 12.0 Å apart. There, at one mean-value k-point, away from Γ, VASP relaxed ten defect structures with PBEsol, and then, with r²SCAN, the best at each charge that the defect held. A relaxation stops, often at its first step in the second functional, once it is predicted to gain under 4 meV more in the first or 8 meV in the second, and that gain is counted. One that runs out of steps may have up to 50 meV left. The size correction (after Kumagai and Oba) uses a static permittivity of 14.5 to 17.0 by axis. Of three sites it is on the one that is lowest at a charge of +1, by 0.23 and 0.31 eV in PBEsol. Its other charges were started only there, and on another site its levels may differ. Of the four sites that S has, only three were calculated.", "Aligned by the mean electrostatic potential, HSE06's valence-band top lies 0.38 eV below r²SCAN's, and its conduction-band bottom 0.14 eV above r²SCAN's, whose gap is 2.24 eV with the supercell's settings. Unless it is said below, a deep level stays put while those edges move, so its depth changes by that edge's shift.", "The level (+1/0) is shallow: no deeper state of its electron was found by a search that began in PBEsol, and a hydrogen-like model with a calculated band mass of 0.56 free-electron masses binds it by roughly 0.032 eV.", "At a charge of +1, it has 3 Y at 2.80 to 2.88 Å and 2 Sr at 3.42 to 3.46 Å, where S had 3 Y at 2.68 to 2.72 Å and 2 Sr at 3.29 to 3.32 Å.", "At a charge of −1 the extra electrons spread widely from each of the search's usual starting structures that settled in PBEsol, whose conduction band lies too low. So four distorted starting structures were relaxed again at a k-point where that band lies 0.55 eV higher. None gave a settled structure with those electrons localised in the gap. A DX centre isn't ruled out.", "Cl₂ is taken as no richer than at 1000 K and 1 bar, and all else is at 0 K. With the Fermi level less than 2.18 eV above the valence-band top its energy is below zero, so it would form until it had pushed the Fermi level back.", "Only the nearest neighbours are listed, so longer bonds may be left out. HSE06 often makes so wide a gap too narrow, by a few tenths of an eV or, in the widest, by over 2 eV, so levels may lie further from one edge or both than is given, and one just inside the true gap may be missed. The edges' error also passes into the formation energies of charged states, and of those with a shallow or localised carrier."]}, "run_times": {"this_property": ["Our DFT code, r²SCAN single point (28 atoms, 12 k-points): 19 s on 4 vCPUs (AMD EPYC).", "Our DFT code, HSE06 single point (28 atoms, 12 k-points): 1.8 min on 32 vCPUs (AMD EPYC).", "Our DFT code, r²SCAN single point with band energies (28 atoms, 32 k-points, bands at 4 k-points): 11 s on 16 vCPUs (AMD EPYC).", "Our DFT code, r²SCAN DFPT Γ-point phonons, permittivity and Born charges with their ground state (28 atoms, 24 k-points, further k-points of its own for the field's response): 2.8 min on 16 vCPUs (AMD EPYC).", "pydefect, finite-size charge corrections, 9 runs: 2 to 3 s each on 4 vCPUs (AMD EPYC), summing to 21 s.", "Its runs, timed or not, include those on the perfect crystal, and any on an element, but not those behind its hull of competing phases."]}}